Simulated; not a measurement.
{"formula": "La2NiPt6B", "space_group": "R-3m", "property": "plasma frequency and Fermi velocity", "method": {"name": "r²SCAN", "program": "The DFT code and BoltzTraP2 26.3.1", "known_error": "In our tests on 28 metals, its plasma frequencies missed the measured ones by 13% in the median and were mostly too high, most of all in the magnets Fe and FeSn, at 1.7 and 2.6 times the measured."}, "notes": ["BoltzTraP2 interpolated the bands from 515 irreducible k-points. The sums over the Fermi surface are at 300 K, without spin–orbit coupling. The plasma frequency is Drude's, unscreened. All electrons are taken to have one mean free path λ, which isn't calculated. Correlations that make electrons heavier are left out.", "These are the figures of the magnetic order that is given, and can change much with that order.", "The remaining notes are on the crystal's structure and ground state.", "r²SCAN can give a metal moments that are too large, or that the real one lacks, and can choose the wrong order."], "caution": "The crystal's structure or ground state is in some doubt; see the notes after the results.", "structure": {"cell": {"a": 5.687, "c": 19.418}, "sites": [["La", "6c", 0, 0, 0.2879], ["Ni", "3a", 0, 0, 0], ["Pt", "18h", 0.1584, 0.8416, 0.1044], ["B", "3b", 0, 0, 0.5]], "relaxed_in": "r²SCAN", "starting_structure": "a calculated one from the Alexandria database"}, "values": {"plasma_frequency_eV": 3.08, "rms_fermi_velocity_1e5_m_per_s": 4.26, "resistivity_times_mean_free_path_1e-16_ohm_m2": 24.5, "lowest_plasma_frequency_eV": 2.69, "highest_plasma_frequency_eV": 3.25, "resistivity_times_mean_free_path_along_best_axis_1e-16_ohm_m2": 23.4, "resistivity_times_mean_free_path_along_worst_axis_1e-16_ohm_m2": 27.0}, "ground_state": {"method": "r²SCAN", "program": "dft", "energy_above_hull_meV_per_atom": 50, "magnetic_order": "antiferromagnetic", "kind_of_order_is_decided_in_this_method": false}, "notes_on_the_results": {"notes": ["The plasma frequency is 3.25 eV in the ab plane and 2.69 along c, with a root mean square of 3.08. On their own k-mesh, these sums have 0.36 states per eV and atom at the Fermi level.", "The resistivity times λ is 23.4 × 10⁻¹⁶ Ω m² in the ab plane and 27.0 along c, with a harmonic mean of 24.5.", "The remaining notes are on the crystal's structure and ground state.", "The magnetic order is undecided, since the lowest states are too close to rank with confidence.", "Against the structure on which the magnetic orders were first compared, the lowest one's relaxation strains the crystal by up to 1.3%."]}, "run_times": {"this_property": ["r²SCAN single point with band energies, 11 runs (20 atoms, 512 k-points, spin-polarised): from 59 s (bands at 35 k-points) to 2.3 min (bands at 258 k-points) on 16 vCPUs (AMD EPYC), summing to 20 min.", "BoltzTraP2, band interpolation and Boltzmann transport, 4 runs (20 atoms, 26 bands): from 5 s (80 irreducible k-points) to 8 s (515 irreducible k-points) on 4 vCPUs (AMD EPYC), summing to 25 s.", "Together these used 5.3 vCPU-hours."]}}